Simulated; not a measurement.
{"formula": "Pb(SCN)2", "space_group": "C2/c", "property": "relaxed structure and formation energy", "method": {"name": "r²SCAN+rVV10", "program": "dft", "known_error": "On crystals of molecules or chains in our tests, it missed measured formation enthalpies by 0.07 eV per atom and volumes by 3% on average. Its competing phases and elements may have used any of our builds. Put on one zero, their energies agreed within 0.13 meV per atom in nine of ten, but about one magnetic run in fifty ended in another state."}, "notes": ["A learned potential took the relaxation's first steps, and DFT finished it. No distortion of lower symmetry was looked for, except any that an order of spins or orbitals brings, so the crystal may be unstable against one.", "The values with spin–orbit coupling rest on a further run, with no atom moved. All the others leave it out. In our tests on four compounds of Pb, formation energies lay 0.12 eV per atom below measured enthalpies on average without the coupling, and 0.03 below with it.", "The hull is built from a list of measured and predicted phases of these elements, in the same method. Most of those were relaxed by a learned potential and then loosely by DFT, which in a few left the potential's cell as it was.", "Without spin–orbit coupling, which lowers free atoms of Tl, Pb, Bi and Po, the cohesive energy is too high.", "Our list of phases has no other structure of this formula, so none was compared.", "The gap in r²SCAN+rVV10 is typically 20 to 30% too narrow, by our tests.", "With spin–orbit coupling a gap in r²SCAN+rVV10 is usually too narrow, so it needn't be nearer the real one than the gap without."], "structure": {"cell": {"a": 9.692, "b": 6.537, "c": 8.105, "beta": 91.86}, "sites": [["Pb", "4e", 0, 0.0987, 0.25], ["C", "8f", 0.1191, 0.3643, 0.8973], ["N", "8f", 0.0568, 0.2215, 0.9438], ["S", "8f", 0.2063, 0.4422, 0.3309]], "relaxed_in": "r²SCAN+rVV10", "before_relaxation": {"source": "a measured one from the Crystallography Open Database", "space_group": "C2/c", "cell": {"a": 9.661, "b": 6.544, "c": 8.253, "beta": 92.37}, "sites": [["Pb", "4e", 0, 0.1119, 0.25], ["C", "8f", 0.1182, 0.365, 0.8975], ["N", "8f", 0.0574, 0.2249, 0.9471], ["S", "8f", 0.2067, 0.4423, 0.3282]]}}, "values": {"formation_energy_eV_per_atom": 0.044, "energy_above_hull_meV_per_atom": 250, "cohesive_energy_eV_per_atom": 4.85, "band_gap_eV": 2.85, "gap_is_direct": false, "least_direct_gap_eV": 2.97, "density_g_per_cm3": 4.18, "volume_Å3_per_atom": 18.33, "magnetic_order": "none", "formation_energy_with_spin_orbit_eV_per_atom": 0.09, "band_gap_with_spin_orbit_eV": 2.44, "least_direct_gap_with_spin_orbit_eV": 2.54, "dimensions_of_bonding": 1, "is_polar": false, "nearest_neighbours_Å": {"C–N": 1.18, "C–S": 1.62, "Pb–N": 2.66}, "neighbours": {"Pb": "4 N (2 at 2.66 and 2 at 2.68 Å) and 4 S (2 at 3.06 and 2 at 3.11 Å) [PbN₄S₄ square antiprism]", "C": "1 N at 1.18 Å and 1 S at 1.62 Å (N–C–S 179°)", "N": "1 C at 1.18 Å and 2 Pb at 2.66 and 2.68 Å", "S": "1 C at 1.62 Å and 2 Pb at 3.06 and 3.11 Å"}, "shortest_distances_of_other_pairs_Å": {"Pb–C": 3.44}, "lowest_mixture_of_other_formulas": [{"formula": "N2", "space_group": "P4_2/mnm", "share_of_atoms": 0.286, "formation_energy_eV_per_atom": -0.047, "structure_is_from": "the Materials Project"}, {"formula": "PbS", "space_group": "Fm-3m", "share_of_atoms": 0.286, "formation_energy_eV_per_atom": -0.671, "structure_is_from": "the Materials Project"}, {"formula": "C", "share_of_atoms": 0.286}, {"formula": "S", "share_of_atoms": 0.143}], "energy_above_that_mixture_meV_per_atom": 250}, "measured": ["Measured at an unlisted temperature: a = 9.661 Å, b = 6.544 Å, c = 8.253 Å and β = 92.37° (Mokuolu and Speakman, Acta Crystallographica B 31, 172, 1975; COD 2106398). The relaxed volume is 1.6% smaller. In the measured cell, the relaxed fractional coordinates put every atom within 0.09 Å of its measured place.", "Measured: density 3.82 g/cm³ (monoclinic).", "Measured: density 3.82 g/cm³ (298 K).", "Measured: density 3.82 g/cm³ (given as specific gravity).", "Measured: formation enthalpy 27.5 kcal/mol, or 0.17 eV/atom (298 K).", "Measured: formation enthalpy 27.5 kcal/mol (298 K).", "Measured: volume 18.62 Å³/atom (diffraction)."], "notes_on_the_results": {"notes": ["Through its 4 N and 4 S, Pb shares edges with 2 Pb, and corners with 4 Pb. That count leaves out C.", "The strongest bonds, judged by their lengths, form chains, and the shortest contact between those is Pb–S at 3.06 Å.", "The formation energy is relative to fcc Pb, graphite, N₂ molecules and orthorhombic S₈.", "The relaxed crystal is itself among the listed phases, one from the Materials Project, and the Materials Project or the COD lists a sample in its space group.", "No moments survive from a start with parallel spins.", "The band gap is indirect, from a point near k = (1, 0.18, 0) to a point near k = (0, 0.59, 0). At their nearest, the two edges' k-points lie 0.22 Å⁻¹ apart. The least direct gap lies at a point near k = (0, 0.71, 0). Here k is in the reciprocal axes of the conventional cell."]}, "run_times": {"relaxation_and_ground_state": ["r²SCAN+rVV10 single point, 2 runs (14 atoms): 8 s (30 k-points) and 13 s (45 k-points, spin-polarised) on 4 vCPUs (AMD EPYC).", "r²SCAN+rVV10 relaxation, 2 runs (14 atoms): 9 s (144 k-points, 2 steps) and 12 s (45 k-points, 8 steps) on 16 vCPUs (AMD EPYC).", "r²SCAN+rVV10 single point with band energies, 4 runs (14 atoms, 48 k-points): from 6 s (bands at 53 k-points) to 8 s (bands at 88 k-points) on 16 vCPUs (AMD EPYC), summing to 26 s.", "r²SCAN+rVV10+SOC single point with band energies, 2 runs (14 atoms, 30 k-points): 9 s (bands at 14 k-points) and 15 s (with a search for the band edges over many further k-points) on 16 vCPUs (AMD EPYC).", "Together these used 20 vCPU-minutes."]}}